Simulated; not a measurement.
{"formula": "TlIBr2", "space_group": "R-3m", "property": "relaxed structure and formation energy", "method": {"name": "r²SCAN+rVV10", "program": "our DFT code", "known_error": "On compounds with a large volume per atom in our tests, it missed measured formation enthalpies by 0.06 eV per atom and volumes by 1.7% on average. Its competing phases and elements may have used any of our builds. Put on one zero, their energies agreed within 0.13 meV per atom in nine of ten, but about one magnetic run in fifty ended in another state."}, "notes": ["A learned potential took the relaxation's first steps, and DFT finished it. No distortion of lower symmetry was looked for, except any that an order of spins or orbitals brings, so the crystal may be unstable against one.", "The values with spin–orbit coupling rest on a further run, with no atom moved. All the others leave it out. In our tests on six compounds, our DFT code and VASP differed by 0.01 eV per atom on average in the coupling's effect on the formation energy.", "The hull is built from a list of measured and predicted phases of these elements, in the same method. Most of those were relaxed by a learned potential and then loosely by DFT, which in a few left the potential's cell as it was.", "Without spin–orbit coupling, which lowers free atoms of Tl, Pb, Bi and Po, the cohesive energy is too high.", "The formation energy is relative to hcp Tl, solid I₂ and solid Br₂.", "Our list of phases has no other structure of this formula, so none was compared.", "The gap of a halide in r²SCAN+rVV10 is typically 25 to 35% too narrow, by our tests.", "With spin–orbit coupling a gap in r²SCAN+rVV10 is usually too narrow, so it needn't be nearer the real one than the gap without."], "structure": {"cell": {"a": 4.795, "c": 26.744}, "sites": [["Tl", "3a", 0, 0, 0], ["I", "3b", 0, 0, 0.5], ["Br", "6c", 0, 0, 0.3984]], "relaxed_in": "r²SCAN+rVV10", "before_relaxation": {"source": "a calculated one from the Alexandria database", "space_group": "R-3m", "cell": {"a": 5.307, "c": 25.141}, "sites": [["Tl", "3a", 0, 0, 0], ["I", "3b", 0, 0, 0.5], ["Br", "6c", 0, 0, 0.3913]]}}, "values": {"formation_energy_eV_per_atom": -0.43, "energy_above_hull_meV_per_atom": 111, "cohesive_energy_eV_per_atom": 2.12, "band_gap_eV": 1.66, "gap_is_direct": false, "least_direct_gap_eV": 1.98, "density_g_per_cm3": 4.59, "volume_Å3_per_atom": 44.38, "magnetic_order": "none", "formation_energy_with_spin_orbit_eV_per_atom": -0.391, "band_gap_with_spin_orbit_eV": 1.37, "least_direct_gap_with_spin_orbit_eV": 1.91, "dimensions_of_bonding": 3, "is_polar": false, "nearest_neighbours_Å": {"I–Br": 2.72, "Tl–Br": 3.27}, "neighbours": {"Tl": "6 Br at 3.27 Å [TlBr₆ octahedron, angles 86 to 94°]", "I": "2 Br at 2.72 Å (180° apart)", "Br": "1 I at 2.72 Å and 3 Tl at 3.27 Å"}, "lowest_mixture_of_other_formulas": [{"formula": "Tl2Br3", "space_group": "C2/c", "share_of_atoms": 0.556, "formation_energy_eV_per_atom": -0.826, "structure_is_from": "the Materials Project"}, {"formula": "I3Br", "space_group": "Pmmn", "share_of_atoms": 0.333, "formation_energy_eV_per_atom": -0.052, "structure_is_by_analogy": true}, {"formula": "TlBr3", "space_group": "C2/m", "share_of_atoms": 0.111, "formation_energy_eV_per_atom": -0.577, "structure_is_by_analogy": true}], "energy_above_that_mixture_meV_per_atom": 111}, "notes_on_the_results": {"notes": ["Through its 6 Br, Tl shares edges with 6 Tl. That count leaves out I.", "No moments survive from a start with parallel spins.", "The band gap is indirect, from the zone-boundary point k = (0, 0, 1.5) to the zone-boundary point k = (0, 0.5, 1). The least direct gap lies at the zone-boundary point k = (0, 0.5, 1). Here k is in the reciprocal axes of the conventional cell."]}, "run_times": {"relaxation_and_ground_state": ["The learned potential PET-MAD, first guess at the structure, which DFT may not use (4 atoms): 10 s on 4 vCPUs (AMD EPYC).", "Our DFT code, r²SCAN+rVV10 single point, 2 runs (4 atoms): 3 s (32 k-points) and 10 s (49 k-points, spin-polarised) on 4 vCPUs.", "Our DFT code, r²SCAN+rVV10 relaxation, 3 runs (4 atoms): from 4 s (50 k-points, 2 steps) to 6 s (49 k-points, 8 steps) on 4 vCPUs, summing to 15 s.", "Our DFT code, r²SCAN+rVV10 single point with band energies, 2 runs (4 atoms, 50 k-points): 7 s (bands at 34 k-points) and 12 s (bands at 56 k-points) on 4 vCPUs (Intel Xeon).", "Our DFT code, r²SCAN+rVV10+SOC single point with band energies, 2 runs (4 atoms, 32 k-points): 4 s (bands at 11 k-points) and 5 s (with a search for the band edges over many further k-points) on 16 vCPUs.", "Together these used 6.2 vCPU-minutes."]}}